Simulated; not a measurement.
{"formula": "Tl2HgMnCl6", "space_group": "C2/m", "property": "electric field gradients and quadrupole couplings", "method": {"name": "r²SCAN+U+rVV10 (U = 1.7 eV on Mn)", "program": "dft", "known_error": "These runs use the DFT code's usual PAW data, as the ground state did."}, "notes": ["The gradients are for atoms at rest. Vzz is the tensor's principal value of largest size. A coupling is the size of eQVzz/h, for the isotope's tabulated quadrupole moment Q (Stone, IAEA, INDC(NDS)-0833, 2021). A site's number counts its element's sites in the structure's order.", "Spin–orbit coupling is left out, which can move the gradients at and beside Tl and Hg. In our tests it moved some heavy elements' by next to nothing, and Bi's in Bi₂Se₃ by over half.", "We haven't compared a gradient at Tl and Hg with measurement, so the known error doesn't cover it.", "The gradients are those of the magnetic state, whose order, uneven filling of the orbitals or slight distortion can give a site a gradient or an asymmetry that the structure's symmetry forbids. Where it makes a site's atoms differ, the largest is given. An NQR line leaves out the hyperfine field of that order, which would split it.", "The remaining notes are on the crystal's structure and ground state.", "In our tests on five chlorides and bromides, the gap in r²SCAN with a U was up to 1.5 eV too narrow.", "r²SCAN+U+rVV10 can choose the wrong magnetic order, or give one to a crystal that really has none."], "values": {"sites": {"Tl": {"Vzz_1e21_V_per_m2": -3.63, "asymmetry": 0.13}, "Hg": {"Vzz_1e21_V_per_m2": -12.2, "asymmetry": 0.42, "Vzz_axis": "towards a neighbouring Cl", "isotope": "201Hg", "quadrupole_coupling_size_MHz": 114, "highest_NQR_line_MHz": 58.6}, "Mn": {"Vzz_1e21_V_per_m2": 1.0, "asymmetry": 0.58, "isotope": "55Mn", "quadrupole_coupling_size_MHz": 7.95, "highest_NQR_line_MHz": 2.25}, "Cl1": {"Vzz_1e21_V_per_m2": 13.6, "asymmetry": 0.11, "isotope": "35Cl", "quadrupole_coupling_size_MHz": 26.9, "highest_NQR_line_MHz": 13.5}, "Cl2": {"Vzz_1e21_V_per_m2": 10.1, "asymmetry": 0.03, "isotope": "35Cl", "quadrupole_coupling_size_MHz": 19.9, "highest_NQR_line_MHz": 9.95}}}, "structure": {"cell": {"a": 12.231, "b": 7.146, "c": 7.4, "beta": 126}, "sites": [["Tl", "4i", 0.2473, 0, 0.7354], ["Hg", "2a", 0, 0, 0], ["Mn", "2d", 0, 0.5, 0.5], ["Cl", "4i", 0.2534, 0, 0.1747], ["Cl", "8j", 0.0434, 0.2562, 0.306]], "relaxed_in": "r²SCAN+U+rVV10 (U = 1.7 eV on Mn)", "starting_structure": "a calculated one from the Open Quantum Materials Database"}, "ground_state": {"method": "r²SCAN+U+rVV10", "program": "dft", "energy_above_hull_meV_per_atom": 31, "magnetic_order": "antiferromagnetic"}, "run_times": {"this_property": ["r²SCAN+U+rVV10 single point with electric field gradients (20 atoms, 72 k-points, spin-polarised): 2.6 min on 4 vCPUs (Intel Xeon)."]}}